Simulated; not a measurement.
{"formula": "Co2PdPt3", "space_group": "P4/mmm", "property": "magnetocrystalline anisotropy and orbital moments", "method": {"name": "r²SCAN with spin–orbit coupling, in the projected form, by second variation, summed by tetrahedra", "program": "dft", "known_error": "On 20 ferromagnetic metals in our tests, given their measured structures and orders, it had the measured easy direction for 16 and the anisotropy constant within a factor of two for 10, but another order can reverse its sign. r²SCAN has no unique form for spins that can tilt. On 60 random magnets with small cells, in the DFT code but with smearing, older PAW data and coarser k-meshes, the spin–orbit part in its multicollinear form, which we trust less, differed from the projected form's by a median of 21%, and had the other sign for 6. In the projected form, second variation came within 10% of self-consistent runs for 56 of the 58 of those that had both."}, "notes": ["The anisotropy field is 2K/M, the magnetic hardness is √(K/μ₀M²), and the bound on the energy product is for a coercivity as large as that field.", "With so heavy an element, second variation can be a third off a self-consistent result.", "The anisotropy is for 0 K, and includes the dipolar energy. We haven't tested the orbital moments against measurements.", "An element's sites are numbered as they come in the structure.", "The remaining notes are on the crystal's structure and ground state.", "r²SCAN puts the magnetic metals Cr, Fe and Co too low in energy beside many of their compounds, so one that has been made can seem unstable, most of all where that element is among its competing phases.", "r²SCAN can give a metal moments that are too large, or that the real one lacks, and can choose the wrong order."], "values": {"anisotropy_constant_MJ_per_m3": 5.19, "anisotropy_energy_meV_per_magnetic_atom": 1.4, "easy_axis": "c", "direction_is_clear_of_the_k_point_error": true, "anisotropy_field_T": 17, "magnetic_hardness_parameter": 3.3, "bound_on_the_energy_product_kJ_per_m3": 119, "spin_magnetisation_T": 0.77, "orbital_moments_μB": {"spins along c": {"Co": 0.097, "Pd": 0.023, "Pt1": 0.089, "Pt2": 0.079}, "spins along a": {"Co": 0.062, "Pd": -0.006, "Pt1": 0.094, "Pt2": 0.101}}}, "structure": {"cell": {"a": 2.705, "c": 11.412}, "sites": [["Co", "2g", 0, 0, 0.3378], ["Pd", "1a", 0, 0, 0], ["Pt", "1d", 0.5, 0.5, 0.5], ["Pt", "2h", 0.5, 0.5, 0.1821]], "relaxed_in": "r²SCAN", "starting_structure": "a calculated one from the Alexandria database"}, "ground_state": {"method": "r²SCAN", "program": "dft", "energy_above_hull_meV_per_atom": 1, "magnetic_order": "ferromagnetic"}, "notes_on_the_results": {"notes": ["Spin–orbit coupling is added to the collinear state by second variation. In r²SCAN the spin moments within atomic spheres are Co 2.23, Pd 0.22, Pt1 0.41, Pt2 0.37 μB. The magnetic atoms are taken to be those of Co.", "The easy axis is c. Spins at right angles to it, along a, cost 1.35 meV per magnetic atom more, so K = 5.19 MJ/m³, to within about 0.31 from the k-points and how they are summed.", "In meV per magnetic atom, the energy along a less that along c is made of +1.36 from spin–orbit coupling in second variation with smearing, +0.03 from removing the smearing and −0.04 from the dipolar fields between the atoms (without a sample's shape). Half the change in each element's spin–orbit energy is Co +0.03, Pd −0.28, Pt +1.43. That splits what two elements cause together equally between them, and would add up to the first part if second order were exact.", "Orbital moments are means over a site's atoms, projected on orthogonalised (Löwdin) atomic orbitals, in second variation, and positive where parallel to the atom's spin.", "The dipolar part is summed over the spin density of the run without spin–orbit coupling. It leaves out each atom's field on itself, taking an atom to be all the points that lie nearest to it. With touching spheres as the atoms, it would be −0.03 meV per magnetic atom, in place of −0.04.", "In its projected form, r²SCAN sees the spin density only along the direction that is being tested, so a tilt of the spins away from that direction has no exchange field.", "The finest k-mesh has 17,496 points. The directions' energies are summed on it by tetrahedra, which have no smearing but converge more slowly with the k-mesh. The density, the spin and orbital moments and the elements' shares have a Gaussian smearing of 0.1 eV. The PAW data and the cutoff, of 627 eV, are the defaults of the DFT code."]}, "run_times": {"this_property": ["r²SCAN single point (6 atoms, 648 k-points, spin-polarised): 32 s on 4 vCPUs (Intel Xeon).", "NumPy and SciPy, dipolar sum over the spin density: 4 s on 4 vCPUs (Intel Xeon).", "r²SCAN single point with force-theorem magnetic anisotropy, continued from the converged state, 2 runs (6 atoms, 648 k-points, spin-polarised): 3.9 min (5,184-point k-mesh for the non-self-consistent bands) and 8.7 min (17,496-point k-mesh for the non-self-consistent bands) on 4 vCPUs (Intel Xeon).", "Together these used 53 vCPU-minutes."]}}